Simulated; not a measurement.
{"formula": "BaZn3(BO3)2F2", "space_group": "P-3", "property": "lattice thermal conductivity", "of": {"temperature_K": 600}, "method": {"name": "the phonons' Boltzmann equation with three-phonon, four-phonon and isotope scattering, and wave-like tunnelling between branches, on forces from r²SCAN", "program": "The DFT code, phono3py 4.13 and FourPhonon 1.3, with our own scripts for the force constants", "known_error": "In our test of r²SCAN near 300 K on 7 crystals with such strongly damped phonons, it was typically a factor of 1.4 from the measured value, and mostly too low."}, "notes": ["The crystal is taken as perfectly ordered, and any mixing of its elements on one kind of site, as in a solid solution, would usually lower the conductivity, and greatly if their masses differ widely.", "The conductivity is a mean over directions, for the perfect lattice as it is at 0 K, whether or not that survives to this temperature.", "The force constants were fitted to the forces in 100 randomly displaced supercells, with Born charges found by perturbation theory with r²SCAN.", "The strongest bonds set the cubic forces' share, which says little of a loosely held atom.", "The carriers' medians are weighted by the heat that each mode carries, and that of the free path needn't be the product of the other two. These medians follow whichever modes still carry the heat, so more scattering can raise them.", "Branches are counted from the lowest at each wavevector.", "The phonons' mesh has 567 wavevectors, and a listed mode's share of the heat is that of all its equivalent wavevectors together. The modes nearest Γ also stand for the longer waves that the mesh misses, so their shares, and those of the lowest frequencies, depend on the mesh. The four-phonon rates are sampled at random, so the lifetime and share of a mode that is scattered mostly that way can be far off.", "Tunnelling between branches is in the conductivity, and is left out of the shares of the heat and of the medians.", "An element's sites are numbered in the order in which the structure lists them.", "Wavevectors q are in the reciprocal axes of the conventional cell.", "The remaining notes are on the crystal's structure and ground state.", "The gap in r²SCAN is typically 20 to 30% too narrow, by our tests."], "caution": "Some of these results are doubtful; see the notes after them.", "structure": {"cell": {"a": 4.89, "c": 7.695}, "sites": [["Ba", "1a", 0, 0, 0], ["Zn", "1b", 0, 0, 0.5], ["Zn", "2d", "1/3", "2/3", 0.289], ["B", "2d", "1/3", "2/3", 0.6718], ["O", "6g", 0.0721, 0.3683, 0.67], ["F", "2d", "1/3", "2/3", 0.0318]], "relaxed_in": "r²SCAN", "starting_structure": "a calculated one from the Open Quantum Materials Database"}, "values": {"conductivity_W_per_m_K": 1.3, "conductivity_by_axis_W_per_m_K": {"a": 1.5, "b": 1.5, "c": 1.1}, "isotopically_pure_conductivity_W_per_m_K": 1.4, "conductivity_in_100_nm_grains_W_per_m_K": 1.2, "conductivity_by_axis_within_one_100_nm_grain_W_per_m_K": {"a": 1.4, "b": 1.4, "c": 0.92}, "frequency_below_which_heat_is_carried_in_100_nm_grains_cm-1": {"50%": 59, "90%": 342}, "percent_of_heat_by_the_lowest_three_branches_in_100_nm_grains": 58, "lattice_thermal_diffusivity_mm2_per_s": 0.42, "isochoric_heat_capacity_MJ_per_m3_K": 3.22, "heat_carriers": {"median_free_path_nm": 5.7, "median_speed_km_per_s": 2.4, "median_lifetime_ps": 2.2, "percent_of_heat_capacity_that_carries_half_the_heat": 0.62}, "frequency_below_which_heat_is_carried_cm-1": {"50%": 56, "90%": 259}, "percent_of_heat_by_frequency_cm-1": {"0 to 50": 41, "50 to 100": 30, "100 to 150": 12, "150 to 200": 5, "200 to 250": 3, "250 to 300": 1, "300 to 350": 1, "350 to 400": 2, "400 to 450": 1, "over 450": 5}, "percent_of_heat_by_branch": {"1": 27, "2": 20, "3": 15, "4": 5, "5": 4, "6": 3, "7 to 42": 24}, "modes_that_carry_the_most_heat": [{"branch": 1, "at": "q = (1/9, 0, 0)", "equivalent_wavevectors": 6, "frequency_cm-1": 22, "speed_km_per_s": 2.5, "lifetime_ps": 17, "percent_of_heat": 6.7}, {"branch": 3, "at": "q = (1/9, 0, 0)", "equivalent_wavevectors": 6, "frequency_cm-1": 57, "speed_km_per_s": 5.3, "lifetime_ps": 2.6, "percent_of_heat": 4.8}, {"branch": 2, "at": "q = (1/9, 0, 0)", "equivalent_wavevectors": 6, "frequency_cm-1": 31, "speed_km_per_s": 3.4, "lifetime_ps": 6.3, "percent_of_heat": 4.6}, {"branch": 2, "at": "q = (0, 1/9, 1/7)", "equivalent_wavevectors": 6, "frequency_cm-1": 32, "speed_km_per_s": 3.1, "lifetime_ps": 6.2, "percent_of_heat": 3.2}, {"branch": 1, "at": "q = (0, 0, 1/7)", "equivalent_wavevectors": 2, "frequency_cm-1": 16, "speed_km_per_s": 2.5, "lifetime_ps": 33, "percent_of_heat": 3.1}, {"branch": 2, "at": "q = (0, 0, 1/7)", "equivalent_wavevectors": 2, "frequency_cm-1": 16, "speed_km_per_s": 2.5, "lifetime_ps": 33, "percent_of_heat": 3.1}, {"branch": 3, "at": "q = (1/9, 0, 1/7)", "equivalent_wavevectors": 6, "frequency_cm-1": 59, "speed_km_per_s": 4.8, "lifetime_ps": 2.5, "percent_of_heat": 3.0}, {"branch": 3, "at": "q = (0, 0, 1/7)", "equivalent_wavevectors": 2, "frequency_cm-1": 25, "speed_km_per_s": 4.0, "lifetime_ps": 12, "percent_of_heat": 2.8}], "heat_capacity_weighted_anharmonic_linewidth_percent_of_frequency": 7.6, "cubic_forces_at_classical_thermal_displacements_percent_of_harmonic": 23, "four_phonon_percent_of_heat_carrying_phonons_scattering": 17, "tunnelling_percent_of_conductivity": 37}, "ground_state": {"method": "r²SCAN", "program": "dft", "energy_above_hull_meV_per_atom": 12, "magnetic_order": "none"}, "notes_on_the_results": {"notes": ["The conductivity would be 15% higher without four-phonon scattering, and unchanged in the relaxation-time approximation.", "Our own correction for the longest sound waves, which phono3py's mesh samples poorly, gives 10% of the conductivity.", "The grains' walls are taken to scatter every phonon. The conductivity in grains includes 0.50 W/(m K) of tunnelling, which was calculated again with the walls' scattering added to the modes' widths. The values by axis within one grain include tunnelling.", "Tunnelling isn't calculated again for the mean values without four-phonon scattering and with one isotope of each element, but is held at 0.50 W/(m K).", "By the fitted force constants, the lowest optical mode at Γ is 83 cm⁻¹, moving the atoms mostly perpendicular to c, with 64% of its kinetic energy on Ba and 23% on Zn (12% on Zn1 and 11% on Zn2); and the lowest mode of the waves that double the cell, at A, is 51 cm⁻¹, moving the atoms mostly perpendicular to c, with 67% of its kinetic energy on Ba, 13% on Zn (13% on Zn2) and 11% on F. A mode can be low because its atoms are heavy, so these shares needn't show which atom is held most loosely.", "At 600 K its phonons are strongly damped. Heat then also shifts their frequencies, which is left out, and can change the value by a third or more.", "A separate calculation of its harmonic spectrum, by frozen waves, found no imaginary mode at its own wavevectors."]}, "run_times": {"this_property": ["Drawing of randomly displaced supercells: 2 s on 4 vCPUs (AMD EPYC).", "r²SCAN single point, 40 runs: from 12 s (42 atoms, 2×2×2 k-mesh) to 20 s (42 atoms, 12 k-points) on 4 vCPUs (AMD EPYC), summing to 10 min.", "r²SCAN single point, 64 runs: from 7 s to 12 s (both of those: 56 atoms, 2×2×2 k-mesh) on 16 vCPUs, summing to 9.6 min.", "r²SCAN DFPT permittivity and Born charges with their ground state (14 atoms, 75 k-points, further k-points of its own for the field's response): 9 s on 16 vCPUs (AMD EPYC).", "phono3py and FourPhonon, phonon Boltzmann transport with three-phonon scattering and randomly sampled four-phonon processes, after a fit of force constants to given forces (14 atoms, 567 three-phonon q-points): 3.1 min on 16 vCPUs (AMD EPYC).", "Together these used 4.1 vCPU-hours."]}}